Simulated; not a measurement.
{"formula": "La5Ga2Bi", "space_group": "I4/mcm", "property": "magnetic ground state among collinear orders", "method": {"name": "r²SCAN", "program": "dft", "known_error": "On metals with no moment on V to Ni or in an f shell in our tests, it told rightly whether a magnet has a net moment or is an antiferromagnet in 4 of 7, gave moments to 7 of 18 that have no magnetic order, and made weak magnets' moments several times too large. Its competing phases and elements may have used any of our builds. Put on one zero, their energies agreed within 0.13 meV per atom in nine of ten, but about one magnetic run in fifty ended in another state."}, "notes": ["The moments are spins alone, and a site's is that within a sphere whose radius is about 0.4 of its atom's shortest bond.", "A label such as La2 counts that element's sites, in the structure's order.", "The values with spin–orbit coupling rest on a further run, with no atom moved and the spins started along c. All the others leave it out.", "The polarisation is averaged over about 0.1 eV."], "caution": "Some of these results are doubtful; see the notes after them.", "values": {"magnetic_order": "ferromagnetic", "kind_of_order_is_decided_in_this_method": true, "net_moment_μB_per_formula_unit": 0.96, "magnetisation_T": 0.044, "site_moments_μB": {"La2": 0.09, "Ga": -0.04}, "spin_polarisation_at_fermi_level_percent": 22, "with_spin_orbit": {"net_spin_moment_μB_per_formula_unit": 0.87}, "without_it_on_the_same_k_points": {"net_spin_moment_μB_per_formula_unit": 0.87}, "list_of_orders": [{"order": "parallel spins", "energy_meV_per_magnetic_atom": 0}, {"order": "no moments", "energy_meV_per_magnetic_atom": 9.9}]}, "structure": {"cell": {"a": 8.647, "c": 13.629}, "sites": [["La", "4c", 0, 0, 0], ["La", "16l", 0.1534, 0.6534, 0.1412], ["Ga", "8h", 0.3522, 0.8522, 0], ["Bi", "4a", 0, 0, 0.25]], "relaxed_in": "r²SCAN", "starting_structure": "a calculated one from the Alexandria database"}, "ground_state": {"method": "r²SCAN", "program": "dft", "energy_above_hull_meV_per_atom": 3}, "notes_on_the_results": {"notes": ["By their coarse meshes of k-points, the list's energies can be several meV off.", "DFT often gives a metal weak moments that the real one lacks, so this one's may not be real.", "This is the lowest state found from seven collinear starts. The list's distances and energies, per magnetic atom, are from rougher runs with fewer k-points, on the structure relaxed from parallel spins. With the full k-points, and relaxed only where that promised a gain, the best other state lies 10.4 meV per magnetic atom higher. The atoms that count as magnetic here are 4/5 of the La."]}}